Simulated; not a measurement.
{"fragment": "NH3", "formula": "H3N", "face": "CoSi₂(110)", "about": "Part of a network of reactions for the thermal atomic layer deposition of CoSi2 on itself. The slab was cut from the crystal at rev-vdW-DF2's lattice (a = 5.349 Å), and is 7.6 Å thick, with its lowest 60% of atoms held and Co and Si outermost. In rev-vdW-DF2 its surface energy is 16% above that of the lowest face that was tried, (111), at chemical potentials midway between those of the film's equilibria with its two neighbouring solids. In rev-vdW-DF2's tests of this slab with Cl, CO and an adatom, a finer k-mesh than the energies' moved an energy of adsorption by up to 0.03 eV (1.8%), a wider cell (where the site was the same) by 0.02 eV (1.3%), and more held layers by 0.03 eV (1.8%), where the percentages are of those energies' mean size.", "method": "Plane-wave PAW DFT. rev-vdW-DF2 made the structures and vibrations, from starts that learned potentials proposed, and r²SCAN+rVV10, optB88-vdW and RPBE are single points on those structures. optB88-vdW is close kin to rev-vdW-DF2, so their agreement shows little, and RPBE has no dispersion, so it binds large fragments too weakly. A star marks what is adsorbed. Each fragment is alone in its cell on a clean face, where a film that grows is crowded and rough. Energies are electronic, with no zero-point energy unless they say so. The slab is Co30Si60, with its lowest 54 atoms held, in a cell of 1.21 nm² by 22.5 Å, with a dipole correction. Its k-mesh is 2×2 shifted for structures and 3×3 shifted for energies, which are extrapolated from a Gaussian smearing of 0.2 eV. Each energy had a search for lower electronic states. rev-vdW-DF2's also tested for a magnet, and the other methods have spin only where it found one. Free molecules and solids were relaxed in rev-vdW-DF2 too, in cells and meshes of their own, and each method has one cutoff for them and the slab. Atoms count as bonded within 1.22 times the sum of their covalent radii plus 0.1 Å, and hollows of different stacking aren't told apart. Wavenumbers are with the slab held still, so by the reduced mass the stretch of a bond to one of its atoms is too low, by up to about half where that atom is much the lighter.", "search": "The learned potential PET-MAD relaxed 32 starts, which were made by docking it at random sites. It then tried 16 changes to the lowest. Another learned potential relaxed 96 more starts. DFT relaxed 3 of the proposed structures.", "known_errors": ["Against 9 binding energies of H, O and small molecules on Ru, Rh and Ir, derived from measurements, the mean absolute error was 0.33 eV (29% of the mean size) in rev-vdW-DF2, 0.49 (43%) in r²SCAN+rVV10, 0.33 (29%) in optB88-vdW and 0.29 (25%) in RPBE. In rev-vdW-DF2, all of them were too strong. RPBE's error is mostly that of NH₃ and two alkanes, which it binds too weakly or not at all. In rev-vdW-DF2, 7 differences between them of over 0.2 eV (0.61 on average) were 25% off, and 100% had the right sign. So rev-vdW-DF2 missed our pass mark (0.2 eV and 25%, with differences under 50% off and 85% right in sign). Trends between faces are barely tested. No measured case had a halogen, a precursor or a large ligand, or was on Mo or a compound.", "A random 75 early fragments were searched again, about three times as hard and from another seed. In rev-vdW-DF2 that found a state over 0.1 eV lower (3% of a mean formation energy) in 6 of them, by at most 0.8 eV. The larger ones among them had had about 50 to 65 starts on PET-MAD, where later ones have 112."], "adsorption_energy_eV": {"reaction": "NH3(g) → NH3*", "rev-vdW-DF2": -1.03, "r²SCAN+rVV10": -1.14, "optB88-vdW": -1.05, "RPBE": -0.65, "range": "0.49 eV, 51% of their mean size (0.11 eV without RPBE)", "signs": "agree"}, "desorption": {"about": "Whole, by detailed balance with an ideal gas, assuming that every collision sticks with no barrier, on 15 sites a nm². It may react sooner. The adsorbate's atoms vibrate harmonically on a rigid slab, with imaginary modes and those under 50 cm⁻¹ raised to that, which understates the entropy of what is loosely bound.", "°C": [200, 300, 400], "rev-vdW-DF2_zero_point_change_on_adsorbing_eV": 0.11, "free_energy_of_adsorption_at_10_Pa_eV": {"rev-vdW-DF2": [0.11, 0.33, 0.55], "r²SCAN+rVV10": [0.01, 0.23, 0.44], "optB88-vdW": [0.09, 0.31, 0.53], "RPBE": [0.5, 0.72, 0.93]}, "log10_rate_constant_per_s": {"rev-vdW-DF2": [5.5, 7.2, 8.3], "r²SCAN+rVV10": [4.4, 6.2, 7.5], "optB88-vdW": [5.3, 7.0, 8.2], "RPBE": [9.6, 10.6, 11.2], "range": [5.2, 4.4, 3.7], "range_without_RPBE": [1.1, 1.0, 0.8]}}, "in_rev-vdW-DF2": {"bonded": "N to 1 Co", "bonds_to_the_slab_Å": {"N1–Co(s)": [2.08]}, "own_bonds_Å": {"N1–H2": 1.02, "N1–H3": 1.02, "N1–H4": 1.02}, "bader_charge_e": 0.12, "bader_charges_e": {"N1": -1.01, "H2": 0.38, "H3": 0.38, "H4": 0.38}, "work_function_eV": {"clean": 5.09, "with_it": 4.33}, "d_band_centre_of_the_bonded_atoms_when_clean_eV": -1.17, "largest_move_of_a_slab_atom_Å": 0.17, "wavenumbers_cm-1": "64 111 132 326 600 607 1180 1595 1598 3329 3434 3444", "poses_and_their_eV_above_it_on_the_structures_mesh": [["N to 1 Co", 0.0], ["N to 1 Si", 0.2]], "structure_Å": "N1 0.00 0.00 2.25; H2 0.94 0.22 2.58; H3 -0.27 -0.91 2.65; H4 -0.64 0.71 2.63; Co(s) -0.06 -0.04 0.17"}, "run_times": ["a search for a fragment's poses with the learned potential PET-MAD (94 atoms): 171 s on 16 vCPUs (AMD EPYC).", "relaxations with a learned potential, and not DFT (94 atoms): 10 s on one shared H100.", "rev-vdW-DF2 relaxation of a slab, 4 runs (90 to 94 atoms): 25 to 244 s each on 16 vCPUs (AMD EPYC, Intel Xeon).", "rev-vdW-DF2 single point on a slab, with a search for lower electronic states, 3 runs (90 to 94 atoms): 28 to 528 s each on 16 vCPUs (AMD EPYC, Intel Xeon).", "r²SCAN+rVV10 single point on a slab, with a search for lower electronic states, 2 runs (90 to 94 atoms): 234 to 312 s each on 16 vCPUs (Intel Xeon).", "optB88-vdW single point on a slab, with a search for lower electronic states, 2 runs (90 to 94 atoms): 33 to 46 s each on 16 vCPUs (AMD EPYC, Intel Xeon).", "RPBE single point on a slab, with a search for lower electronic states, 2 runs (90 to 94 atoms): 28 to 50 s each on 16 vCPUs (AMD EPYC, Intel Xeon).", "rev-vdW-DF2 force constants of an adsorbate by finite differences in the DFT code (94 atoms): 235 s on 16 vCPUs (AMD EPYC)."]}